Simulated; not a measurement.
{"formula": "CaAg2Sn", "space_group": "Pmmn", "property": "plasma frequency and Fermi velocity", "method": {"name": "r²SCAN", "program": "The DFT code and BoltzTraP2 26.3.1", "known_error": "In our tests on 28 metals, its plasma frequencies missed the measured ones by 13% in the median and were mostly too high, most of all in the magnets Fe and FeSn, at 1.7 and 2.6 times the measured."}, "notes": ["BoltzTraP2 interpolated the bands from 1280 irreducible k-points. The sums over the Fermi surface are at 300 K, without spin–orbit coupling. The plasma frequency is Drude's, unscreened. All electrons are taken to have one mean free path λ, which isn't calculated. Correlations that make electrons heavier are left out."], "structure": {"origin_choice": 2, "cell": {"a": 4.855, "b": 6.541, "c": 5.717}, "sites": [["Ca", "2a", 0.25, 0.25, 0.1433], ["Ag", "4e", 0.25, 0.0231, 0.6323], ["Sn", "2b", 0.25, 0.75, 0.2329]], "relaxed_in": "r²SCAN", "starting_structure": "a calculated one from the Open Quantum Materials Database"}, "values": {"plasma_frequency_eV": 3.0, "rms_fermi_velocity_1e5_m_per_s": 6.02, "resistivity_times_mean_free_path_1e-16_ohm_m2": 35.1, "lowest_plasma_frequency_eV": 2.68, "highest_plasma_frequency_eV": 3.43, "resistivity_times_mean_free_path_along_best_axis_1e-16_ohm_m2": 29.1, "resistivity_times_mean_free_path_along_worst_axis_1e-16_ohm_m2": 43.6}, "ground_state": {"method": "r²SCAN", "program": "dft", "energy_above_hull_meV_per_atom": 74, "magnetic_order": "none"}, "notes_on_the_results": {"notes": ["The plasma frequency is 3.43 eV along a, 2.86 along b and 2.68 along c, with a root mean square of 3.00. On their own k-mesh, these sums have 0.22 states per eV and atom at the Fermi level.", "The resistivity times λ is 29.1 × 10⁻¹⁶ Ω m² along a, 35.6 along b and 43.6 along c, with a harmonic mean of 35.1."]}, "run_times": {"this_property": ["r²SCAN single point with band energies (8 atoms, 240 k-points, bands at 84 k-points): 26 s on 4 vCPUs (Intel Xeon).", "r²SCAN single point with band energies, 6 runs (8 atoms, 240 k-points): from 6 s (bands at 200 k-points) to 51 s (bands at 1,280 k-points) on 16 vCPUs, summing to 2.0 min.", "BoltzTraP2, band interpolation and Boltzmann transport, 4 runs (8 atoms, 4 bands): from 4 s (200 irreducible k-points) to 10 s (1,280 irreducible k-points) on 4 vCPUs (AMD EPYC), summing to 25 s.", "Together these used 35 vCPU-minutes."]}}